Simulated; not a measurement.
{"material": "amorphous Al₂Zr₂O₇ on 3C-SiC", "family": "amorphous insulators on silicon, germanium and other cubic channels", "design": {"channel": "3C-SiC", "host": "Al", "guest": "Zr", "share": 0.5, "nitrogen": 0}, "what": "one periodic stack of amorphous Al₂Zr₂O₇ and 3C-SiC(001), with two interfaces", "formula": "Al16Zr16C60O76Si70", "method": "A stack is periodic, with two abrupt interfaces on 3C-SiC(001), and has no native oxide, interlayer, hydrogen or fixed charge. Both of the channel's faces end in Si. The insulator has just enough extra anions to take the electrons of the faces' cut bonds. The insulator was melted and quenched between the faces by the learned potential PET-MAD, with every mass set to 25 u, under restraints that keep the channel whole, its back bonds free of anions, the anions apart and the film unpolarised. Then r²SCAN relaxed it for up to about eight steps at one k-point, with the channel's inner planes held, and lined up the two sides by the potentials at their atoms. The insulator's edges are medians over 6 cells of the glass alone, which PET-MAD quenched and r²SCAN relaxed. They are from PBE0 with 1/ε∞ of exact exchange, in one snapshot of PET-MAD's zero-point and 300 K vibrations. The channel's edges are HSE06's at r²SCAN's lattice, with the valence edge raised as spin–orbit coupling raises r²SCAN's. The code is our DFT code, but for the channel's lattice and spin–orbit shift and the glass's ε∞, which are VASP's.", "check_against_measurements": {"summary": "This method failed its check, against internal photoemission from one group on 12 channels and photoemission from seven groups on silicon. Between channels, a change in the insulator's conduction edge over the channel's valence edge was 0.68 eV off (root mean square), where 0.5 was allowed and predicting no change gives 0.70. A change of insulator was 0.69 eV off for electrons, against 0.64, and 0.87 for holes, against 0.92. Without silica, both were about twice as far off as predicting no change. Against internal photoemission, the conduction edges of insulators other than silica lay 0.5 eV too low on silicon, on average, and 0.5 eV too high on germanium. Barriers for holes were 0.7 eV too high on average, and Al₂O₃'s and HfO₂'s on silicon 0.9 to 2.3 eV too high. Nine of the alloy channels weren't compared, SiGe among them. The channel's gap, which the barrier for electrons subtracts, is unchecked, as are the density, the permittivity and the bonds.", "properties": {}}, "caveats": ["The potential feels no long-range field, and it sets where the ions near the interface end up, and so the interface's dipole. Melting eight pairs again in r²SCAN moved their mean barriers by up to 0.7 eV, and the standard errors leave that out.", "A stack has a gap if r²SCAN gives it over 0.3 eV at its one k-point. The others are averaged in, and the mean is unsound if they are the majority.", "By our own rule, a cell is partly crystallised if its cations' strongest Bragg peak is over half a perfect crystal's. Glassy ones have 0.15 to 0.4 of it, and some lie between.", "The hybrid's gaps of these glasses can miss those of real films by about 2 eV either way. Silica's is 9.9 eV against a measured 8.9 (Afanas'ev and Stesmans, 2000)."], "this_stack": {"electron_barrier_ev": 2.688, "hole_barrier_ev": 1.424, "r2scan_gap_at_one_k_point_ev": 2.54}, "mean_of_all_stacks": {"electron_barrier_ev": 2.325, "hole_barrier_ev": 1.788, "percent_with_a_gap": 100.0}, "partly_crystallised": false, "strongest_bragg_peak_of_the_cations": 0.295, "mean_atom_of_the_channel_faces": {"bonds_to_insulator_anions": 2.05, "bonds_to_insulator_cations": 0.0, "bonds_along_the_face": 0.0, "share_with_under_four_bonds": 0.0}, "largest_force_left_ev_angstrom": 0.054, "quench_ps": 13.8, "structure_from_learned_potential": {"lattice_angstrom": [[8.708, 4.354, 0.0], [-4.354, 8.708, 0.0], [0.0, 0.0, 29.48]], "sites_fractional": [["Si", 0.0257, 0.0068, 0.4427], ["Si", 0.3103, 0.108, 0.4384], ["Si", 0.2248, 0.4118, 0.445], ["Si", 0.5051, 0.498, 0.4346], ["Si", 0.3861, 0.7935, 0.4386], ["Si", 0.6697, 0.8954, 0.4477], ["Si", 0.5831, 0.1966, 0.4367], ["Si", 0.8721, 0.2939, 0.446], ["Si", 0.7991, 0.6145, 0.4537], ["Si", 0.1051, 0.6992, 0.439], ["C", 0.2527, 0.2577, 0.4051], ["C", 0.3489, 0.9505, 0.4048], ["C", 0.4493, 0.6504, 0.4024], ["C", 0.5486, 0.347, 0.4008], ["C", 0.6429, 0.0435, 0.4063], ["C", 0.7471, 0.7537, 0.4108], ["C", 0.8488, 0.4534, 0.4112], ["C", 0.9449, 0.15, 0.4099], ["C", 0.0529, 0.8546, 0.4055], ["C", 0.1545, 0.5479, 0.4052], ["Si", 0.0989, 0.2041, 0.3701], ["Si", 0.1998, 0.901, 0.3676], ["Si", 0.2993, 0.5988, 0.3672], ["Si", 0.3979, 0.3009, 0.3665], ["Si", 0.4982, 0.9977, 0.3676], ["Si", 0.6031, 0.7017, 0.3692], ["Si", 0.704, 0.402, 0.369], ["Si", 0.7975, 0.0964, 0.37], ["Si", 0.8972, 0.8017, 0.3709], ["Si", 0.9992, 0.4983, 0.3712], ["C", 0.15, 0.05, 0.3323], ["C", 0.45, 0.15, 0.3323], ["C", 0.35, 0.45, 0.3323], ["C", 0.65, 0.55, 0.3323], ["C", 0.55, 0.85, 0.3323], ["C", 0.85, 0.95, 0.3323], ["C", 0.75, 0.25, 0.3323], ["C", 0.05, 0.35, 0.3323], ["C", 0.95, 0.65, 0.3323], ["C", 0.25, 0.75, 0.3323], ["Si", 0.0, 0.0, 0.2954], ["Si", 0.3, 0.1, 0.2954], ["Si", 0.2, 0.4, 0.2954], ["Si", 0.5, 0.5, 0.2954], ["Si", 0.4, 0.8, 0.2954], ["Si", 0.7, 0.9, 0.2954], ["Si", 0.6, 0.2, 0.2954], ["Si", 0.9, 0.3, 0.2954], ["Si", 0.8, 0.6, 0.2954], ["Si", 0.1, 0.7, 0.2954], ["C", 0.25, 0.25, 0.2585], ["C", 0.35, 0.95, 0.2585], ["C", 0.45, 0.65, 0.2585], ["C", 0.55, 0.35, 0.2585], ["C", 0.65, 0.05, 0.2585], ["C", 0.75, 0.75, 0.2585], ["C", 0.85, 0.45, 0.2585], ["C", 0.95, 0.15, 0.2585], ["C", 0.05, 0.85, 0.2585], ["C", 0.15, 0.55, 0.2585], ["Si", 0.1, 0.2, 0.2215], ["Si", 0.2, 0.9, 0.2215], ["Si", 0.3, 0.6, 0.2215], ["Si", 0.4, 0.3, 0.2215], ["Si", 0.5, 1.0, 0.2215], ["Si", 0.6, 0.7, 0.2215], ["Si", 0.7, 0.4, 0.2215], ["Si", 0.8, 0.1, 0.2215], ["Si", 0.9, 0.8, 0.2215], ["Si", 1.0, 0.5, 0.2215], ["C", 0.15, 0.05, 0.1846], ["C", 0.45, 0.15, 0.1846], ["C", 0.35, 0.45, 0.1846], ["C", 0.65, 0.55, 0.1846], ["C", 0.55, 0.85, 0.1846], ["C", 0.85, 0.95, 0.1846], ["C", 0.75, 0.25, 0.1846], ["C", 0.05, 0.35, 0.1846], ["C", 0.95, 0.65, 0.1846], ["C", 0.25, 0.75, 0.1846], ["Si", 0.0, 0.0, 0.1477], ["Si", 0.3, 0.1, 0.1477], ["Si", 0.2, 0.4, 0.1477], ["Si", 0.5, 0.5, 0.1477], ["Si", 0.4, 0.8, 0.1477], ["Si", 0.7, 0.9, 0.1477], ["Si", 0.6, 0.2, 0.1477], ["Si", 0.9, 0.3, 0.1477], ["Si", 0.8, 0.6, 0.1477], ["Si", 0.1, 0.7, 0.1477], ["C", 0.25, 0.25, 0.1108], ["C", 0.35, 0.95, 0.1108], ["C", 0.45, 0.65, 0.1108], ["C", 0.55, 0.35, 0.1108], ["C", 0.65, 0.05, 0.1108], ["C", 0.75, 0.75, 0.1108], ["C", 0.85, 0.45, 0.1108], ["C", 0.95, 0.15, 0.1108], ["C", 0.05, 0.85, 0.1108], ["C", 0.15, 0.55, 0.1108], ["Si", 0.0991, 0.2028, 0.0754], ["Si", 0.1961, 0.9003, 0.0736], ["Si", 0.2988, 0.6016, 0.0735], ["Si", 0.4047, 0.3012, 0.0724], ["Si", 0.5007, 0.0021, 0.0743], ["Si", 0.599, 0.7003, 0.0746], ["Si", 0.6936, 0.3999, 0.072], ["Si", 0.7988, 0.101, 0.0728], ["Si", 0.9052, 0.7983, 0.073], ["Si", 0.9999, 0.5005, 0.0744], ["C", 0.1496, 0.0566, 0.0385], ["C", 0.4529, 0.1489, 0.0348], ["C", 0.3536, 0.4527, 0.0357], ["C", 0.6445, 0.5535, 0.0351], ["C", 0.5511, 0.8517, 0.0389], ["C", 0.8582, 0.9492, 0.0348], ["C", 0.7405, 0.2487, 0.0332], ["C", 0.0475, 0.3497, 0.0377], ["C", 0.9523, 0.6465, 0.0357], ["C", 0.2427, 0.7517, 0.0356], ["Si", 0.002, 0.0298, 0.0006], ["Si", 0.2981, 0.1021, 0.001], ["Si", 0.2036, 0.3896, 0.0024], ["Si", 0.4876, 0.5356, 0.9961], ["Si", 0.394, 0.8181, 0.0033], ["Si", 0.7058, 0.8842, 0.0025], ["Si", 0.5999, 0.1656, 0.9916], ["Si", 0.8908, 0.3169, 0.0018], ["Si", 0.7987, 0.6004, 0.0008], ["Si", 0.1044, 0.6729, 0.9955], ["O", 0.6151, 0.0101, 0.6471], ["O", 0.9195, 0.5041, 0.8285], ["O", 0.553, 0.2686, 0.6806], ["Zr", 0.8757, 0.8366, 0.5397], ["O", 0.8117, 0.7881, 0.6719], ["O", 0.6353, 0.5301, 0.4671], ["O", 0.6769, 0.6925, 0.5947], ["O", 0.6599, 0.3774, 0.8604], ["O", 0.5908, 0.4834, 0.5607], ["O", 0.0345, 0.1026, 0.7687], ["O", 0.4191, 0.8701, 0.7218], ["Zr", 0.2906, 0.4659, 0.8093], ["O", 0.0633, 0.6165, 0.6579], ["O", 0.7654, 0.6764, 0.5073], ["Zr", 0.2728, 0.9496, 0.6846], ["O", 0.3245, 0.0266, 0.7989], ["Al", 0.6653, 0.8316, 0.6369], ["Al", 0.829, 0.3568, 0.8471], ["O", 0.448, 0.1536, 0.4668], ["O", 0.1259, 0.4868, 0.5828], ["O", 0.1461, 0.3934, 0.4906], ["O", 0.4377, 0.5433, 0.8528], ["Al", 0.4703, 0.6861, 0.7163], ["O", 0.105, 0.0389, 0.8745], ["Zr", 0.7237, 0.9062, 0.8625], ["Zr", 0.5601, 0.6885, 0.5396], ["O", 0.123, 0.3392, 0.8053], ["O", 0.852, 0.9025, 0.8056], ["O", 0.3008, 0.605, 0.6991], ["Zr", 0.9385, 0.7029, 0.8137], ["O", 0.5108, 0.4652, 0.9486], ["O", 0.7123, 0.2492, 0.4671], ["Al", 0.0577, 0.3614, 0.5416], ["O", 0.6552, 0.0636, 0.8262], ["O", 0.626, 0.575, 0.708], ["Zr", 0.6058, 0.5328, 0.6357], ["O", 0.5207, 0.8443, 0.8518], ["O", 0.2475, 0.7443, 0.4655], ["Zr", 0.2617, 0.5928, 0.6221], ["O", 0.9225, 0.6204, 0.7432], ["Al", 0.5528, 0.6701, 0.8343], ["O", 0.2331, 0.8092, 0.6264], ["Zr", 0.0067, 0.8365, 0.6376], ["O", 0.9222, 0.2495, 0.8806], ["O", 0.9432, 0.6965, 0.5871], ["O", 0.12, 0.1923, 0.5593], ["Al", 0.974, 0.1147, 0.9122], ["O", 0.8421, 0.2969, 0.7885], ["O", 0.3756, 0.4578, 0.4654], ["Zr", 0.4957, 0.3521, 0.8932], ["O", 0.3487, 0.9588, 0.9749], ["O", 0.6481, 0.1929, 0.5643], ["Al", 0.0498, 0.87, 0.9072], ["O", 0.9871, 0.9617, 0.494], ["O", 0.7341, 0.6984, 0.8443], ["Zr", 0.181, 0.1453, 0.824], ["O", 0.5521, 0.2143, 0.9421], ["O", 0.9698, 0.6582, 0.4676], ["O", 0.7366, 0.943, 0.494], ["O", 0.935, 0.1778, 0.9724], ["Al", 0.9579, 0.5303, 0.6128], ["Al", 0.1285, 0.0255, 0.531], ["Al", 0.1195, 0.6404, 0.7188], ["O", 0.5044, 0.7093, 0.7775], ["O", 0.057, 0.7493, 0.9511], ["O", 0.1592, 0.5241, 0.9733], ["O", 0.8459, 0.457, 0.9733], ["O", 0.7829, 0.932, 0.5917], ["O", 0.0591, 0.7645, 0.8596], ["O", 0.8924, 0.3996, 0.5738], ["Al", 0.6305, 0.034, 0.5869], ["O", 0.5222, 0.8228, 0.4704], ["Al", 0.3442, 0.8884, 0.5815], ["O", 0.2858, 0.9515, 0.5309], ["Al", 0.1808, 0.1553, 0.6151], ["O", 0.185, 0.298, 0.6514], ["O", 0.0413, 0.3902, 0.721], ["Zr", 0.4943, 0.9373, 0.7868], ["O", 0.0415, 0.9271, 0.5737], ["O", 0.4131, 0.4546, 0.6355], ["O", 0.2486, 0.2466, 0.974], ["O", 0.7497, 0.7436, 0.9735], ["Al", 0.8011, 0.6225, 0.7001], ["Al", 0.6566, 0.1254, 0.6906], ["O", 0.3315, 0.2866, 0.8527], ["O", 0.9176, 0.3129, 0.4984], ["Zr", 0.8128, 0.0944, 0.7761], ["Zr", 0.0468, 0.1947, 0.7061], ["O", 0.6277, 0.0414, 0.7426], ["O", 0.3265, 0.0458, 0.6199], ["O", 0.1676, 0.08, 0.4657], ["O", 0.1109, 0.8287, 0.7056], ["O", 0.5265, 0.8948, 0.5703], ["O", 0.8139, 0.5081, 0.6518], ["O", 0.2681, 0.1405, 0.7129], ["O", 0.3722, 0.6808, 0.5674], ["O", 0.5165, 0.7269, 0.6554], ["Zr", 0.7267, 0.3495, 0.537], ["Zr", 0.3636, 0.328, 0.6935], ["O", 0.1447, 0.5995, 0.7795], ["O", 0.4397, 0.686, 0.9742], ["O", 0.8358, 0.1467, 0.7049], ["O", 0.6605, 0.015, 0.9723], ["O", 0.383, 0.3967, 0.7566], ["Al", 0.9848, 0.4272, 0.7767], ["O", 0.0769, 0.9994, 0.9526], ["O", 0.072, 0.0489, 0.652], ["O", 0.8748, 0.9562, 0.9053]]}, "structure_after_r2scan": {"lattice_angstrom": [[8.708, 4.354, 0.0], [-4.354, 8.708, 0.0], [0.0, 0.0, 29.48]], "sites_fractional": [["Si", 0.028, 0.0044, 0.4428], ["Si", 0.3128, 0.1077, 0.4383], ["Si", 0.2221, 0.4118, 0.4455], ["Si", 0.4998, 0.4995, 0.4348], ["Si", 0.3883, 0.795, 0.4391], ["Si", 0.6734, 0.8878, 0.4487], ["Si", 0.5849, 0.1972, 0.4376], ["Si", 0.8782, 0.2867, 0.4471], ["Si", 0.8006, 0.6061, 0.4541], ["Si", 0.1082, 0.7018, 0.4384], ["C", 0.2523, 0.2575, 0.4056], ["C", 0.3503, 0.9509, 0.4046], ["C", 0.4473, 0.6511, 0.4022], ["C", 0.5489, 0.3476, 0.4018], ["C", 0.6464, 0.0425, 0.4079], ["C", 0.7488, 0.749, 0.4109], ["C", 0.851, 0.4491, 0.4131], ["C", 0.9473, 0.1472, 0.4096], ["C", 0.0547, 0.8549, 0.4048], ["C", 0.1538, 0.548, 0.4055], ["Si", 0.1, 0.203, 0.3701], ["Si", 0.2012, 0.9015, 0.3675], ["Si", 0.2989, 0.599, 0.3673], ["Si", 0.3982, 0.3013, 0.3669], ["Si", 0.5004, 0.9977, 0.3683], ["Si", 0.6027, 0.7009, 0.3695], ["Si", 0.7037, 0.401, 0.3697], ["Si", 0.7984, 0.0957, 0.3704], ["Si", 0.8978, 0.8009, 0.3711], ["Si", 0.9994, 0.4981, 0.3715], ["C", 0.15, 0.05, 0.3323], ["C", 0.45, 0.15, 0.3323], ["C", 0.35, 0.45, 0.3323], ["C", 0.65, 0.55, 0.3323], ["C", 0.55, 0.85, 0.3323], ["C", 0.85, 0.95, 0.3323], ["C", 0.75, 0.25, 0.3323], ["C", 0.05, 0.35, 0.3323], ["C", 0.95, 0.65, 0.3323], ["C", 0.25, 0.75, 0.3323], ["Si", 0.0, 0.0, 0.2954], ["Si", 0.3, 0.1, 0.2954], ["Si", 0.2, 0.4, 0.2954], ["Si", 0.5, 0.5, 0.2954], ["Si", 0.4, 0.8, 0.2954], ["Si", 0.7, 0.9, 0.2954], ["Si", 0.6, 0.2, 0.2954], ["Si", 0.9, 0.3, 0.2954], ["Si", 0.8, 0.6, 0.2954], ["Si", 0.1, 0.7, 0.2954], ["C", 0.25, 0.25, 0.2585], ["C", 0.35, 0.95, 0.2585], ["C", 0.45, 0.65, 0.2585], ["C", 0.55, 0.35, 0.2585], ["C", 0.65, 0.05, 0.2585], ["C", 0.75, 0.75, 0.2585], ["C", 0.85, 0.45, 0.2585], ["C", 0.95, 0.15, 0.2585], ["C", 0.05, 0.85, 0.2585], ["C", 0.15, 0.55, 0.2585], ["Si", 0.1, 0.2, 0.2215], ["Si", 0.2, 0.9, 0.2215], ["Si", 0.3, 0.6, 0.2215], ["Si", 0.4, 0.3, 0.2215], ["Si", 0.5, 1.0, 0.2215], ["Si", 0.6, 0.7, 0.2215], ["Si", 0.7, 0.4, 0.2215], ["Si", 0.8, 0.1, 0.2215], ["Si", 0.9, 0.8, 0.2215], ["Si", 1.0, 0.5, 0.2215], ["C", 0.15, 0.05, 0.1846], ["C", 0.45, 0.15, 0.1846], ["C", 0.35, 0.45, 0.1846], ["C", 0.65, 0.55, 0.1846], ["C", 0.55, 0.85, 0.1846], ["C", 0.85, 0.95, 0.1846], ["C", 0.75, 0.25, 0.1846], ["C", 0.05, 0.35, 0.1846], ["C", 0.95, 0.65, 0.1846], ["C", 0.25, 0.75, 0.1846], ["Si", 0.0, 0.0, 0.1477], ["Si", 0.3, 0.1, 0.1477], ["Si", 0.2, 0.4, 0.1477], ["Si", 0.5, 0.5, 0.1477], ["Si", 0.4, 0.8, 0.1477], ["Si", 0.7, 0.9, 0.1477], ["Si", 0.6, 0.2, 0.1477], ["Si", 0.9, 0.3, 0.1477], ["Si", 0.8, 0.6, 0.1477], ["Si", 0.1, 0.7, 0.1477], ["C", 0.25, 0.25, 0.1108], ["C", 0.35, 0.95, 0.1108], ["C", 0.45, 0.65, 0.1108], ["C", 0.55, 0.35, 0.1108], ["C", 0.65, 0.05, 0.1108], ["C", 0.75, 0.75, 0.1108], ["C", 0.85, 0.45, 0.1108], ["C", 0.95, 0.15, 0.1108], ["C", 0.05, 0.85, 0.1108], ["C", 0.15, 0.55, 0.1108], ["Si", 0.0993, 0.2019, 0.0754], ["Si", 0.1964, 0.8997, 0.0738], ["Si", 0.2999, 0.6005, 0.0734], ["Si", 0.4048, 0.3005, 0.0725], ["Si", 0.5009, 0.0009, 0.0744], ["Si", 0.5992, 0.6994, 0.0744], ["Si", 0.6943, 0.3996, 0.0721], ["Si", 0.7992, 0.1007, 0.0727], ["Si", 0.9054, 0.7981, 0.0731], ["Si", 0.0, 0.4995, 0.0745], ["C", 0.1497, 0.0554, 0.0391], ["C", 0.4525, 0.1476, 0.0361], ["C", 0.3553, 0.4511, 0.0357], ["C", 0.6454, 0.5525, 0.0355], ["C", 0.5518, 0.8508, 0.0392], ["C", 0.8591, 0.9488, 0.0353], ["C", 0.7411, 0.2484, 0.0336], ["C", 0.0476, 0.3483, 0.0382], ["C", 0.9525, 0.646, 0.0366], ["C", 0.2437, 0.7508, 0.0365], ["Si", 0.0031, 0.0286, 0.0009], ["Si", 0.2988, 0.1008, 0.0018], ["Si", 0.2038, 0.3888, 0.0032], ["Si", 0.491, 0.5323, 0.9957], ["Si", 0.3949, 0.8153, 0.0041], ["Si", 0.7065, 0.8851, 0.003], ["Si", 0.5982, 0.1656, 0.9935], ["Si", 0.892, 0.3145, 0.0021], ["Si", 0.7998, 0.5998, 0.0015], ["Si", 0.1053, 0.6723, 0.9973], ["O", 0.6424, 0.9742, 0.6458], ["O", 0.9409, 0.4823, 0.8255], ["O", 0.5936, 0.2446, 0.6749], ["Zr", 0.9022, 0.8011, 0.5353], ["O", 0.8334, 0.7562, 0.6718], ["O", 0.6251, 0.5415, 0.4677], ["O", 0.6937, 0.6472, 0.5964], ["O", 0.6896, 0.3469, 0.8678], ["O", 0.6017, 0.4417, 0.5626], ["O", 0.0574, 0.0867, 0.7707], ["O", 0.4464, 0.8564, 0.7221], ["Zr", 0.3137, 0.4535, 0.8036], ["O", 0.0833, 0.5948, 0.6586], ["O", 0.7864, 0.6289, 0.5116], ["Zr", 0.2967, 0.9082, 0.6814], ["O", 0.3488, 0.0241, 0.8031], ["Al", 0.6871, 0.7934, 0.6357], ["Al", 0.8523, 0.3376, 0.8466], ["O", 0.4493, 0.154, 0.4672], ["O", 0.1464, 0.4541, 0.5859], ["O", 0.1414, 0.3976, 0.4912], ["O", 0.4646, 0.524, 0.8494], ["Al", 0.4932, 0.6694, 0.716], ["O", 0.1275, 0.0197, 0.8758], ["Zr", 0.7506, 0.8804, 0.8596], ["Zr", 0.5769, 0.6459, 0.5407], ["O", 0.146, 0.3321, 0.8004], ["O", 0.8793, 0.877, 0.8028], ["O", 0.3171, 0.6166, 0.6987], ["Zr", 0.9725, 0.6801, 0.8124], ["O", 0.5245, 0.4668, 0.9479], ["O", 0.7146, 0.25, 0.4684], ["Al", 0.073, 0.3371, 0.5425], ["O", 0.6832, 0.0407, 0.8248], ["O", 0.65, 0.5514, 0.7094], ["Zr", 0.6257, 0.4948, 0.6394], ["O", 0.5453, 0.8265, 0.8501], ["O", 0.2487, 0.7456, 0.4655], ["Zr", 0.2804, 0.5686, 0.6233], ["O", 0.9512, 0.5854, 0.7424], ["Al", 0.5766, 0.6537, 0.8317], ["O", 0.2491, 0.7835, 0.6229], ["Zr", 0.0198, 0.8127, 0.6345], ["O", 0.9692, 0.2397, 0.8761], ["O", 0.9661, 0.665, 0.5861], ["O", 0.1405, 0.169, 0.5585], ["Al", 0.9924, 0.1057, 0.9116], ["O", 0.8539, 0.2738, 0.7887], ["O", 0.3724, 0.4566, 0.4661], ["Zr", 0.5105, 0.346, 0.8932], ["O", 0.35, 0.9566, 0.9766], ["O", 0.6778, 0.1535, 0.5655], ["Al", 0.0637, 0.8632, 0.9078], ["O", 0.9932, 0.9548, 0.4938], ["O", 0.7573, 0.6746, 0.8419], ["Zr", 0.1961, 0.1382, 0.8258], ["O", 0.5387, 0.2126, 0.9455], ["O", 0.9729, 0.6691, 0.4684], ["O", 0.7489, 0.9072, 0.4962], ["O", 0.9366, 0.1761, 0.9721], ["Al", 0.979, 0.5019, 0.6141], ["Al", 0.144, 0.0048, 0.5288], ["Al", 0.1409, 0.6343, 0.7187], ["O", 0.5226, 0.6913, 0.7764], ["O", 0.0576, 0.7513, 0.9539], ["O", 0.1588, 0.5242, 0.975], ["O", 0.8475, 0.4561, 0.9747], ["O", 0.8071, 0.8862, 0.5911], ["O", 0.0683, 0.7448, 0.8636], ["O", 0.9129, 0.3689, 0.5759], ["Al", 0.658, 0.9921, 0.5852], ["O", 0.5242, 0.8244, 0.47], ["Al", 0.3636, 0.8613, 0.5787], ["O", 0.3046, 0.9359, 0.5299], ["Al", 0.2058, 0.1255, 0.6131], ["O", 0.2143, 0.261, 0.652], ["O", 0.0472, 0.3485, 0.7179], ["Zr", 0.5111, 0.9258, 0.7862], ["O", 0.0619, 0.8956, 0.5696], ["O", 0.4276, 0.4313, 0.6419], ["O", 0.2479, 0.2454, 0.9755], ["O", 0.751, 0.7435, 0.9749], ["Al", 0.8263, 0.5925, 0.6999], ["Al", 0.6864, 0.0942, 0.6874], ["O", 0.3458, 0.2826, 0.852], ["O", 0.9305, 0.2804, 0.4991], ["Zr", 0.8358, 0.07, 0.7744], ["Zr", 0.0748, 0.1572, 0.7046], ["O", 0.6451, 0.0314, 0.7419], ["O", 0.3519, 0.0167, 0.6191], ["O", 0.1727, 0.0748, 0.4665], ["O", 0.1198, 0.8162, 0.704], ["O", 0.5476, 0.8561, 0.5705], ["O", 0.8368, 0.4756, 0.6532], ["O", 0.2933, 0.0974, 0.7123], ["O", 0.3875, 0.6485, 0.5669], ["O", 0.5369, 0.6993, 0.6561], ["Zr", 0.7466, 0.3161, 0.54], ["Zr", 0.3955, 0.2753, 0.6909], ["O", 0.1757, 0.6052, 0.78], ["O", 0.4388, 0.6824, 0.9753], ["O", 0.8637, 0.1063, 0.7037], ["O", 0.6631, 0.0182, 0.9741], ["O", 0.3967, 0.3753, 0.7493], ["Al", 0.9924, 0.3969, 0.7722], ["O", 0.0833, 0.9976, 0.954], ["O", 0.093, 0.0205, 0.6476], ["O", 0.8879, 0.9516, 0.9043]]}, "definitions": "The barrier for holes is the channel's valence edge less the insulator's, and that for electrons is the insulator's conduction edge less the channel's. By our own rule, the glass's valence edge passes over one filled level for every 20 anions, which in oxides usually puts it 0.2 to 0.7 eV under the highest, and with nitrogen can put it further. Its conduction edge passes over up to as many empty levels that are spread over fewer than ten atoms.", "run_times": ["r²SCAN and HSE06 on the channel's crystal in our DFT code (8 atoms): 9 s on 16 vCPUs (AMD EPYC).", "melt, quench and vibrations of the glass with PET-MAD, 6 runs (110 atoms): 1,083 to 4,447 s each on 4 vCPUs (AMD EPYC, Intel Xeon).", "r²SCAN relaxation of the glass in our DFT code, 6 runs (110 atoms): 102 to 348 s each on 16 vCPUs (AMD EPYC, Intel Xeon).", "levels of the glass in our DFT code, once with HSE06 and twice with dielectric-dependent PBE0, 6 runs (110 atoms): 188 to 1,112 s each on 16 vCPUs (AMD EPYC, Intel Xeon).", "melt and quench of the insulator on the channel with PET-MAD, 10 runs (238 atoms): 722 to 1,669 s each on 16 vCPUs (AMD EPYC, Intel Xeon).", "r²SCAN relaxation of the stack in our DFT code, 10 runs (238 atoms): 78 to 240 s each on 16 vCPUs (AMD EPYC, Intel Xeon)."]}